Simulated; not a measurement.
{"step": "O–H → H on another O, sought towards the channel's middle, in a cell of charge +1", "site": "one of the stack's own O atoms", "place": "1.6 Å into the amorphous In₃GaZn₂O₈ from interface 2, amorphous In₃GaZn₂O₈ over amorphous HfO₂", "stack": "amorphous HfO₂ on amorphous In₃GaZn₂O₈", "series": ["a proton's hop in amorphous In₃GaZn₂O₈, towards the channel's middle, in a stack of amorphous HfO₂ on amorphous In₃GaZn₂O₈, by its depth at interface 2, amorphous In₃GaZn₂O₈ over amorphous HfO₂"], "model": "The clean cell has 260 atoms and is 11.0 × 11.0 Å in the plane. It repeats 14 Å of amorphous In₃GaZn₂O₈ and 12 Å of amorphous HfO₂, with no vacuum. The periodic stack has 14 Å of amorphous In₃GaZn₂O₈ and 12 Å of amorphous HfO₂, with two abrupt interfaces and no hydrogen. Both glasses were melted and quenched together, with walls to keep their cations from mixing, on the learned potential NEP89, and then annealed on the learned potential PET-MAD, while a restraint kept the layers from polarising along the normal. This one was chosen from 8 that r²SCAN relaxed, by their energies, gaps, built-in fields and odd coordinations. It was quenched as InGaZnO₄, and In then replaced half of the Ga, evenly in depth and on the sites with more neighbours. r²SCAN aged it by keeping whichever of 812 local disturbances lowered it, and relaxed its atoms and its period at a fixed area. The glass rearranged on that replacement, with atoms moving by up to 2.3 Å, so a site may have other neighbours than in the InGaZnO₄ stack. The disorder of so small a cell leaves a built-in field of about 0.4 V/nm in the amorphous In₃GaZn₂O₈, in r²SCAN. It is one model of many possible local structures.", "method": "Plane-wave PAW DFT in our DFT code, with waves that fade out about a cutoff of 510 eV and end at 561, the one k-point (¼, ¼, ¼) and 0.01 eV of Gaussian smearing. A model of springs sketched routes for this step, with its possible partners and the sides from which they meet. A learned potential followed those, and proposed 3 routes. The meta-GGA r²SCAN took a single point at each one's top, and relaxed the ends of the lowest 2, with all atoms free in a fixed lattice. It ran a climbing-image nudged elastic band of five inner images on 1 of them. The screened hybrid HSE06 then relaxed that route's ends and band again. The values in the double range-separated hybrid HISS are single points on HSE06's structures. A charge's periodic images are removed by this study's own solution of Komsa and Pasquarello's model for layered dielectrics. A band edge is the bulk's in the same functional, lined up by the potential in its layer. Every functional's start, top and end were solved with a search for lower electronic states. This is one step at one site of one model, and another mechanism can be lower. The energies have no vibrations, tunnelling or temperature.", "known_errors": "Against 10 measured activation energies of H₂'s reaction with dangling bonds and of the H's loss, with zero-point terms, HSE06 was 0.35 eV off on average (16% of their size). That missed our marks, but beat predicting no change between like cases. The others' mean misses were: HISS 0.36 eV (17%), r²SCAN 0.39 eV (18%). At the Si and Ge of a channel, its barriers counted from H₂ in the gas were on average 0.33 eV too low (21%), and its energies to free an H atom 0.48 eV too high (18%). Some of the measured barriers count from H₂ dissolved in the oxide, which could move that first error by 0.1 eV (6%) either way. Those are all in Si, SiGe, SiC or SiO₂, and no other material's, passivant's or step's energy was checked. In 162 cases drawn at random, a wider search from another seed found a top over 0.1 eV lower in r²SCAN for 11, by up to 1.05 eV (65% of its barrier). In 124 cases, VASP's r²SCAN barrier on the same structures differed by 0.01 eV on average (0.9%).", "notes": ["In HSE06 the program warned that the band's barrier is doubtful.", "In HSE06 no point of the path is higher than its end, which stands for the top.", "In r²SCAN the end lies under 0.03 eV below the top, and so is hardly a minimum.", "In r²SCAN another route's start, with the reactants placed otherwise, lies 0.33 eV under this one's, so the barrier from there is that much higher.", "In r²SCAN another route's end, with the products placed otherwise, lies 0.23 eV under this one's, so the barrier from there is that much higher."], "conventions": "The reaction energy is the end's less the start's. Each is this route's own local minimum, with the reactants or the products side by side, and their lowest form can lie well under it. Atoms keep their numbers in the clean stack, but for added ones and the site's own H, which follow those, and z runs across the layers. Each near atom is given in one periodic image, so a bond may cross the cell's edge. An IAO charge is an atom's charge in our DFT code's intrinsic atomic orbitals. This thin cell's gap is wider than the bulk's, so it can hold a carrier on atoms that it would leave in a thick layer.", "bonds_in_HSE06": {"broken": ["O231–H261"], "formed": ["O222–H261"]}, "barrier_eV": {"HSE06": 0.31, "HISS": 0.33, "r²SCAN": 0.32}, "reverse_barrier_eV": {"HSE06": 0.0, "HISS": 0.0, "r²SCAN": 0.0}, "reaction_energy_eV": {"HSE06": 0.31, "HISS": 0.33, "r²SCAN": 0.32}, "agreement_of_the_functionals": {"spread_of_the_barrier": "0.02 eV, or 6% of HSE06's barrier", "all_give_the_reaction_energy_one_sign": true}, "paths": {"HSE06": {"distance_along_it_angstrom": [0.0, 0.15, 0.31, 0.47, 0.63, 0.78, 0.94], "uncorrected_energy_eV": [0.0, 0.0, 0.02, 0.09, 0.22, 0.3, 0.31], "lengths_angstrom": {"O222–H261": [1.69, 1.67, 1.61, 1.48, 1.29, 1.14, 1.06], "O231–H261": [0.98, 0.98, 0.99, 1.02, 1.12, 1.27, 1.41]}}, "r²SCAN": {"distance_along_it_angstrom": [0.0, 0.16, 0.33, 0.52, 0.7, 0.89, 1.08], "uncorrected_energy_eV": [0.0, 0.0, 0.03, 0.11, 0.26, 0.31, 0.31], "lengths_angstrom": {"O222–H261": [1.76, 1.72, 1.65, 1.48, 1.27, 1.1, 1.04], "O231–H261": [0.98, 0.99, 0.99, 1.03, 1.17, 1.36, 1.49]}}}, "hydrogen's_vibrations_in_r²SCAN": {"moving_atoms_with_all_others_held": ["H261"], "harmonic_modes_per_cm": {"start": [938, 1154, 3182], "top": [1029, 1481, 1597], "end": [1228, 1444, 2190]}, "note": "The top's unstable mode needs atoms that are held here, so it isn't among these, and the top's zero-point term keeps a mode too many.", "zero_point_energy_to_add_eV": {"barrier": {"H": -0.072, "D": -0.051}, "reverse_barrier": {"H": -0.047, "D": -0.033}, "reaction_energy": {"H": -0.026, "D": -0.018}}}, "rates": {"about": "Estimates as (kT/h) exp(−barrier/kT), with any zero-point term above, and with no entropy or tunnelling. They are for atoms that already lie as at that end, so the supply of a reactant isn't in them. A barrier under 0.15 eV has none, nor has a path with no top between its ends, or an end that is held or that lies over a dip. The isotope ratio is from the harmonic partition functions of the modes above. An error of 0.1 eV is a factor of 18 at 125 °C, and of 6 at 400 °C.", "forward at 125 °C": {"log10_per_second": {"r²SCAN": 9.8}, "rate_over_that_with_D_for_every_moving_H": 1.9}, "forward at 400 °C": {"log10_per_second": {"r²SCAN": 11.3}, "rate_over_that_with_D_for_every_moving_H": 1.4}}, "electrons_in_HSE06": {"gap of amorphous In₃GaZn₂O₈, eV": 2.26, "start": {"iao_charges": {"H261": 0.35, "O222": -0.81, "O231": -0.83}}, "top": {"iao_charges": {"H261": 0.35, "O222": -0.74, "O231": -0.94}}, "end": {"iao_charges": {"H261": 0.35, "O222": -0.74, "O231": -0.94}}}, "ends_in_HSE06": {"start": [{"atom": "H261", "bonds_angstrom": {"O231": 0.981}}, {"atom": "O222", "bonds_angstrom": {"Ga10": 1.821, "In24": 2.112, "In13": 2.158}, "bond_angles_degrees": [103.2, 108.8, 137.6]}, {"atom": "O231", "bonds_angstrom": {"H261": 0.981, "Zn44": 2.056, "In32": 2.188, "Hf152": 2.319}, "bond_angles_degrees": [93.1, 94.9, 104.9, 110.3, 117.3, 128.3]}], "end": [{"atom": "H261", "bonds_angstrom": {"O222": 1.06}}, {"atom": "O222", "bonds_angstrom": {"H261": 1.06, "Ga10": 1.863, "In24": 2.172}, "bond_angles_degrees": [86.0, 90.2, 151.4]}, {"atom": "O231", "bonds_angstrom": {"Zn44": 2.021, "In32": 2.169, "Hf152": 2.241}, "bond_angles_degrees": [93.8, 105.7, 115.5]}]}, "near_atoms_in_HSE06_angstrom": {"start": {"H261": [-0.33, 0.13, -0.35], "O222": [0.48, -0.78, 0.82], "O231": [-0.91, 0.47, -1.07], "Ga10": [1.93, -0.57, -0.26], "In13": [-0.99, -1.97, -0.2], "In24": [-0.69, 0.42, 2.11], "O107": [0.56, -1.67, -1.72], "O93": [0.36, 2.1, 1.22], "O233": [1.65, 0.67, -1.62], "In32": [-0.21, 2.54, -0.93], "O206": [-1.93, -1.41, 1.64], "Hf152": [0.26, 0.07, -3.03], "Zn44": [-2.96, 0.42, -1.17], "O203": [3.26, 0.34, 0.64], "O110": [-2.73, -1.61, -1.23], "In6": [2.62, 2.23, 1.07], "O230": [-2.39, 2.64, -1.19], "O192": [-0.5, 2.12, -3.12], "O133": [3.08, -1.97, -0.69], "O67": [-1.42, -0.73, -3.83], "In36": [1.2, -3.85, 1.4], "O220": [0.02, -3.31, 2.98], "O186": [-3.73, 1.25, -2.8]}, "top, those over 0.1 Å from the start": {"H261": [0.0, 0.0, 0.0], "O222": [0.52, -0.54, 0.75], "Ga10": [2.03, -0.62, -0.35], "In24": [-0.74, 0.5, 2.17], "O107": [0.64, -1.7, -1.64], "O233": [1.77, 0.58, -1.71], "O206": [-1.82, -1.35, 1.64], "O133": [3.14, -2.04, -0.7]}, "end, those over 0.1 Å from the start": {"H261": [0.0, 0.0, 0.0], "O222": [0.52, -0.54, 0.75], "Ga10": [2.03, -0.62, -0.35], "In24": [-0.74, 0.5, 2.17], "O107": [0.64, -1.7, -1.64], "O233": [1.77, 0.58, -1.71], "O206": [-1.82, -1.35, 1.64], "O133": [3.14, -2.04, -0.7]}}, "run_times": ["r²SCAN relaxation in our DFT code (260 atoms): 135 s on 16 vCPUs (AMD EPYC).", "r²SCAN single point with a search for lower states in our DFT code, 4 runs (260 to 261 atoms): 209 to 444 s each on 32 vCPUs (AMD EPYC, Intel Xeon).", "sketches of the reaction's routes from a model of springs: 4 s on 2 vCPUs (AMD EPYC).", "searches for saddles and their ends with a learned potential, and not DFT (261 atoms): 28 s on one shared H100.", "r²SCAN single point in our DFT code, 3 runs (261 atoms): 113 to 135 s each on 16 vCPUs (AMD EPYC).", "r²SCAN relaxation of a reaction's end in our DFT code, 4 runs (261 atoms): 224 to 309 s each on 16 vCPUs (AMD EPYC).", "r²SCAN elastic band in our DFT code (261 atoms): 1,026 s on 32 vCPUs (Intel Xeon).", "HSE06 relaxation in our DFT code (260 atoms): 35 s on one H200.", "HSE06 single point with a search for lower states in our DFT code (260 atoms): 1,199 s on 32 vCPUs (AMD EPYC).", "HSE06 relaxation of a reaction's end in our DFT code (261 atoms): 23 s on one H200.", "HSE06 relaxation of a reaction's end in our DFT code (261 atoms): 26 s on one H100.", "HSE06 elastic band in our DFT code (261 atoms): 70 s on one H200.", "HSE06 single point with a search for lower states in our DFT code, 2 runs (261 atoms): 63 to 66 s each on one H100.", "HISS single point with a search for lower states in our DFT code, 2 runs (261 atoms): 93 s each on one H100.", "HISS single point with a search for lower states in our DFT code (260 atoms): 1,479 s on 32 vCPUs (AMD EPYC).", "r²SCAN displacements of hydrogen in our DFT code, 3 runs (261 atoms): 332 to 367 s each on 16 vCPUs (AMD EPYC)."]}